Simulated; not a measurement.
{"defect": "interstitial O", "place": "1.3 Å from the electrode's outer plane at interface 2", "stack": "monoclinic HfO₂(010) between W(110) electrodes with 5.6 more O per nm²", "series": ["Interstitial O, in a stack of monoclinic HfO₂(010) between W(110) electrodes with 5.6 more O per nm², by its depth", "Interstitial O at the interface, for monoclinic HfO₂ between electrodes, by the electrode", "Interstitials at interface 2, in a stack of monoclinic HfO₂(010) between W(110) electrodes with 5.6 more O per nm², by the element"], "model": "The clean cell has 255 atoms and an area of 107 Å², with sides of 10.6 and 10.2 Å. It repeats the electrode and the oxide with no vacuum, so it's a shorted capacitor with two interfaces, whose outer planes of metal are 21.5 Å apart. The electrode is 5 atomic planes of bcc W(110). It's strained by +1.9% and −1.6% in the plane, to fit the oxide, which has r²SCAN's lattice. The oxide has 6 O atoms beyond its formula for each interface. From interface 1 to 2, its planes of 8 cations have 14, 16, 16, 16, 16, 16, 16 and 14 O atoms before, between and after them. The learned potential PET-MAD annealed its faces from 2200 K, with springs that kept the electrode whole and the layers from mixing. r²SCAN took the lowest of 3 such stacks, tried 28 local disturbances on it (none of the last round lowered it by over 0.06 eV), and relaxed its atoms and period. It is one model, and a real interface has many structures.", "method": "Plane-wave PAW DFT, with waves that fade out about a cutoff of 510 eV and end at 561, a shifted 2×2×1 k-mesh and 0.2 eV of Gaussian smearing, extrapolated to none. The meta-GGA r²SCAN relaxed all the atoms. The screened hybrid HSE06, the meta-GGA LAK and the GGA PBEsol are single points on its structures. Each functional's last run had a search for lower electronic states, and a free spin unless a note says otherwise. A hybrid gives the oxide the widest gap of these, and is the least suited to the metal. The learned potential PET-MAD tried it in 14 voids of this region, and relaxed 26 more starts around the best. r²SCAN relaxed 4 of the resulting forms. Before r²SCAN's lowest form was chosen, another learned potential relaxed 64 distortions of the best so far, and r²SCAN relaxed 3 of the new forms that it gave. The lattice is the clean stack's. Every formation energy includes r²SCAN's step to a 4×4×1 mesh, which is +0.03 eV. The oxide's band edges are its bulk's in the same functional, lined up by the potential at its inner atoms. The cell is neutral, so any charge on the defect comes from the electrodes, whose Fermi level sets it. Every value is for this cell's 9.4 × 10¹³ defects per cm², with no correction to a lone defect. Inside the oxide that density favours smaller charges, lowers a positive defect's levels and raises a negative one's. No value has vibrations or temperature.", "known_errors": "Against 10 measured barriers for electrons, in stacks with stoichiometric interfaces, HSE06 was 1.34 eV off on average (42% of their size), mostly too low. That failed our check, as it did no better between like cases than predicting no change. Against 8 measured barriers for electrons, in stacks with oxidised interfaces, HSE06 was 0.80 eV off on average (25% of their size), mostly too low. That failed our check, as it did no better between like cases than predicting no change. A defect's shift of the barrier had the measured sign in 9 of 9 cases in HSE06, as a median over sites, though 7 of those medians were under 0.1 eV. No formation energy or size of a shift was checked. Where this model's barriers differ from a real gate's, a defect inside the oxide can take another charge there, and its energy differs by about its charge times that. In r²SCAN, doubling the cell's area (at one k-point) lowered the formation energies of charged defects inside the oxide by 0.07 to 0.21 eV in HfO₂ (four cases, averaging 3.5% of their mean size) and by 0.4 to 0.5 eV in SiO₂ (three, 23%). It moved two in amorphous Al₂O₃ by −0.1 and +0.7 eV, the second of which had rebuilt the small cell's glass, and two at an interface by up to 0.06 eV. A harder search, from other random starts, agreed within 0.02 eV in 22 of 23 sampled cases, and lowered one O vacancy in a glass by 1.4 eV (23%). Both used only PET-MAD. Further starts from another learned potential lowered 5 of 50 cases by over 0.1 eV, by a median of 0.4 eV (19%) and up to 4.8, and the method says whether this case had those. No search annealed, so a lower form can still be missed, above all in a glass.", "notes": ["The barrier's shift is this form's, and not the defect's in general. In r²SCAN another form is 0.10 eV higher, and at this cell's density shifts it by −0.21 eV instead of −0.07."], "conventions": "A formation energy exchanges atoms with O₂ molecules. Edges and peaks count from the Fermi level, and the near atoms' places from the defect, with z rising through the oxide from interface 1 to 2. The barrier runs from the Fermi level to the oxide's conduction edge. The bands' shift fades towards a far electrode because the two are shorted. The barrier's shift follows that of the bands back to the nearer interface, and a positive one raises the electrode's effective work function. A peak is one in the density of Kohn–Sham states on the oxide's atoms near the defect, between −5 and +2.8 eV, and isn't a charge transition level. An orbital of both spins that lay wholly on those atoms would count as two states.", "formation_energy_eV": {"HSE06": -3.66, "LAK": -3.84, "r²SCAN": -3.87, "PBEsol": -3.77}, "electron_barrier_of_the_clean_interface_eV": {"HSE06": 1.95, "LAK": 1.65, "r²SCAN": 1.51, "PBEsol": 1.22}, "shift_of_that_barrier_eV": {"HSE06": -0.07, "LAK": -0.08, "r²SCAN": -0.07, "PBEsol": -0.07}, "agreement_of_the_functionals": {"formation_energy": "the same sign in all, with a spread of 0.21 eV, or 6% of its mean size", "shift_of_the_barrier": "the same sign in all, with a spread of 0.01 eV, or 14% of its mean size"}, "relaxed_structure": {"r²SCAN": {"bonds_angstrom": {"O256": {"W2": 2.07, "W14": 2.09, "W3": 2.19, "Hf229": 2.28, "Hf235": 2.78}}, "new_bonds_between_host_atoms_angstrom": {"W10–O239": 2.25}, "largest_move_of_a_host_atom_angstrom": {"within 5 Å": 0.63, "beyond": 0.16}, "near_atoms_angstrom": {"O256": [0.0, 0.0, 0.0], "W2": [-1.12, -1.06, 1.38], "W14": [1.59, -0.24, 1.33], "W3": [-0.88, 1.7, 1.05], "Hf229": [0.96, 0.93, -1.85], "O243": [-0.91, 1.99, -0.89], "O250": [-0.51, -2.47, -0.07], "O239": [2.54, -0.04, -0.53], "Hf235": [-1.82, -1.47, -1.51], "O223": [-0.47, -0.52, -2.72], "O241": [1.55, 2.41, -0.62], "W15": [1.8, 2.5, 1.36], "O252": [-3.37, -0.28, -0.52], "W13": [1.27, -2.96, 1.19], "W29": [0.3, 0.71, 3.5], "O251": [2.29, -2.76, -0.6], "O218": [2.19, -0.57, -3.06]}}}, "other_minima_without_the_electronic_search": {"r²SCAN": [{"eV_higher": 0.1, "bonded_to": "two Hf and two W"}]}, "electrons": {"HSE06": {"oxide_edges_nearest_the_defect_in_the_clean_stack_eV": {"valence": -3.73, "conduction": 1.95}, "those_edges_as_the_layer_of_defects_shifts_them_eV": {"valence": -3.78, "conduction": 1.91}, "peaks_that_it_adds_in_that_gap": "none found", "bader_electrons_gained_by_the_electrode": -1.09, "bader_charges": {"O256": -1.29, "W2": 0.44, "W14": 0.63, "W3": 0.75, "Hf229": 2.79, "Hf235": 2.68}, "their_changes_from_the_clean_stack": {"W2": 0.33, "W14": 0.23, "W3": 0.27, "Hf229": 0.04, "Hf235": 0.05}, "spin_on_the_near_atoms_muB": 0.0, "shift_of_the_oxide's_bands_eV_by_distance_from_that_interface": {"4 Å": -0.05, "8 Å": -0.04, "11 Å": -0.03, "14 Å": -0.01, "17 Å": 0.0}}, "LAK": {"oxide_edges_nearest_the_defect_in_the_clean_stack_eV": {"valence": -3.15, "conduction": 1.65}, "those_edges_as_the_layer_of_defects_shifts_them_eV": {"valence": -3.21, "conduction": 1.6}, "peaks_that_it_adds_in_that_gap": "none found", "bader_electrons_gained_by_the_electrode": -1.12, "bader_charges": {"O256": -1.3, "W2": 0.43, "W14": 0.64, "W3": 0.74, "Hf229": 2.79, "Hf235": 2.67}, "their_changes_from_the_clean_stack": {"W2": 0.33, "W14": 0.23, "W3": 0.26, "Hf229": 0.04, "Hf235": 0.04}, "spin_on_the_near_atoms_muB": 0.0, "shift_of_the_oxide's_bands_eV_by_distance_from_that_interface": {"4 Å": -0.06, "8 Å": -0.05, "11 Å": -0.03, "14 Å": -0.02, "17 Å": 0.0}}, "r²SCAN": {"oxide_edges_nearest_the_defect_in_the_clean_stack_eV": {"valence": -3.07, "conduction": 1.51}, "those_edges_as_the_layer_of_defects_shifts_them_eV": {"valence": -3.12, "conduction": 1.47}, "peaks_that_it_adds_in_that_gap": "none found", "bader_electrons_gained_by_the_electrode": -1.07, "bader_charges": {"O256": -1.27, "W2": 0.43, "W14": 0.62, "W3": 0.73, "Hf229": 2.74, "Hf235": 2.62}, "their_changes_from_the_clean_stack": {"W2": 0.33, "W14": 0.23, "W3": 0.26, "Hf229": 0.04, "Hf235": 0.04}, "spin_on_the_near_atoms_muB": 0.0, "shift_of_the_oxide's_bands_eV_by_distance_from_that_interface": {"4 Å": -0.05, "8 Å": -0.04, "11 Å": -0.03, "14 Å": -0.02, "17 Å": 0.0}}, "PBEsol": {"oxide_edges_nearest_the_defect_in_the_clean_stack_eV": {"valence": -2.76, "conduction": 1.22}, "those_edges_as_the_layer_of_defects_shifts_them_eV": {"valence": -2.8, "conduction": 1.17}, "peaks_that_it_adds_in_that_gap": "none found", "bader_electrons_gained_by_the_electrode": -1.01, "bader_charges": {"O256": -1.21, "W2": 0.42, "W14": 0.59, "W3": 0.7, "Hf229": 2.63, "Hf235": 2.5}, "their_changes_from_the_clean_stack": {"W2": 0.32, "W14": 0.23, "W3": 0.27, "Hf229": 0.04, "Hf235": 0.04}, "spin_on_the_near_atoms_muB": 0.0, "shift_of_the_oxide's_bands_eV_by_distance_from_that_interface": {"4 Å": -0.05, "8 Å": -0.04, "11 Å": -0.03, "14 Å": -0.02, "17 Å": 0.0}}}, "run_times": ["survey of an interstitial's places with the learned potential PET-MAD (256 atoms): 137 s on 16 vCPUs (Intel Xeon).", "search of the defect's forms with the learned potential PET-MAD (256 atoms): 295 s on 16 vCPUs (AMD EPYC).", "relaxation with r²SCAN, 8 runs (255 to 256 atoms): 265 to 829 s each on 16 vCPUs (AMD EPYC, Intel Xeon).", "single point with r²SCAN, 4 runs (255 to 256 atoms): 250 to 1,454 s each on 32 vCPUs (AMD EPYC, Intel Xeon).", "relaxations with a learned potential, and not DFT (256 atoms): 15 s on one shared H100.", "single point with HSE06, 2 runs (255 to 256 atoms): 220 to 272 s each on one H200.", "single point with LAK, 2 runs (255 to 256 atoms): 1,233 to 3,043 s each on 32 vCPUs (AMD EPYC, Intel Xeon).", "single point with PBEsol, 2 runs (255 to 256 atoms): 559 to 1,562 s each on 32 vCPUs (AMD EPYC, Intel Xeon)."]}